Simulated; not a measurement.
{"formula": "LaRh3Bi", "space_group": "Imma", "property": "electric field gradients and quadrupole couplings", "method": {"name": "r²SCAN", "program": "dft", "known_error": "In our tests on 74 crystals, 83 quadrupole couplings of various elements lay typically 10% from the measured ones, and within 25% four times in five, though small ones can be far off."}, "notes": ["The gradients are for atoms at rest. Vzz is the tensor's principal value of largest size. A coupling is the size of eQVzz/h, for the isotope's tabulated quadrupole moment Q (Stone, IAEA, INDC(NDS)-0833, 2021, and for Bi arXiv:2503.19488). A site's number counts its element's sites in the structure's order. The gradients are calculated with harder PAW data than usual, which can change the gradients at elements other than Bi by about a tenth.", "Spin–orbit coupling is left out, which can move the gradients at and beside Bi. In our tests it moved some heavy elements' by next to nothing, and Bi's in Bi₂Se₃ by over half."], "caution": "Some of these results are doubtful; see the notes after them.", "values": {"sites": {"La": {"Vzz_1e21_V_per_m2": -5.07, "asymmetry": 0.14, "isotope": "139La", "quadrupole_coupling_size_MHz": 25.3, "highest_NQR_line_MHz": 5.4}, "Rh1": {"Vzz_1e21_V_per_m2": 7.81, "asymmetry": 0.19}, "Rh2": {"Vzz_1e21_V_per_m2": -3.63, "asymmetry": 0.36}, "Bi": {"Vzz_1e21_V_per_m2": 48.9, "asymmetry": 0.12, "Vzz_axis": "at 88° to its shortest bond (to Rh)", "isotope": "209Bi", "quadrupole_coupling_size_MHz": 499, "highest_NQR_line_MHz": 83.1}}}, "structure": {"cell": {"a": 5.714, "b": 7.771, "c": 9.028}, "sites": [["La", "4e", 0, 0.25, 0.4865], ["Rh", "4e", 0, 0.25, 0.7837], ["Rh", "8g", 0.25, 0.0535, 0.25], ["Bi", "4a", 0, 0, 0]], "relaxed_in": "r²SCAN", "starting_structure": "a calculated one from the Alexandria database"}, "ground_state": {"method": "r²SCAN", "program": "dft", "energy_above_hull_meV_per_atom": 111, "magnetic_order": "none"}, "notes_on_the_results": {"notes": ["Among the atoms of Bi, Vzz lies along 2 different directions.", "By Löwdin's projections, Bi's p orbital along the axis of Vzz holds 1.00 electrons, and the two across it 1.15 each on average. These counts move charge from anions to cations, so they compare only between sites with like neighbours, and to about 0.03 electron. In our tests an imbalance of under 0.2 electron followed the gradient poorly.", "At La, Rh1 and Rh2, a coarser mesh of k-points may change the gradient by up to a quarter, or by 0.04 × 10²¹ V/m² where it is small."]}, "run_times": {"this_property": ["r²SCAN single point with electric field gradients, 2 runs (10 atoms, 800 eV cutoff): 72 s (1,008 k-points) and 2.0 min (2,025 k-points) on 16 vCPUs (Intel Xeon).", "r²SCAN single point (10 atoms, 500 k-points): 52 s on 4 vCPUs (Intel Xeon).", "Together these used 55 vCPU-minutes."]}}